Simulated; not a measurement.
{"formula": "ZnGeN2", "space_group": "Pna2_1", "property": "the gap and the moments in HISS, a hybrid with two range separations", "method": {"name": "a middle-range hybrid, starting from the crystal as relaxed in r²SCAN", "program": "dft", "run_in": "HISS", "in_general": "HISS has exact exchange only at middle range (Lucero et al., 2012). Spin–orbit coupling and zero-point motion are left out. Allowing for those, in our tests it usually beat HSE06 in main-group semiconductors above 1.5 eV (tetrahedral ones mostly within 0.3), copper and silver halides, and wide-gap ionic crystals, though there it stays too narrow. Narrower gaps were too wide, and transition-metal oxides' by up to 3 eV. The DFT code gives the levels and the moments, and our own scripts find the band edges among them.", "caveats": ["The authors of HISS fitted its three parameters partly to the band gaps of a small set of solids, and this crystal may have been among them."]}, "notes": ["The DFT code calculated the crystal as relaxed in r²SCAN, with no atom moved, in HISS, which has exact exchange only at middle range, on PBE: at most 36%, where two electrons are 0.8 Å apart, and none where they meet or are far apart."], "values": {"band_gap_by_HISS_in_eV": 4.11, "excess_of_the_least_direct_gap_over_the_band_gap_by_HISS_in_eV": 0}, "structure": {"cell": {"a": 5.447, "b": 6.425, "c": 5.188}, "sites": [["Zn", "4a", 0.0837, 0.1246, 0], ["Ge", "4a", 0.0767, 0.6254, 0.0008], ["N", "4a", 0.0661, 0.61, 0.3595], ["N", "4a", 0.0979, 0.1403, 0.3929]], "relaxed_in": "r²SCAN", "starting_structure": "a measured one from the Crystallography Open Database"}, "notes_on_the_results": {"notes": ["Band gap (HISS): 4.11 eV, direct, at Γ. r²SCAN's own gap is 2.30 eV, and direct."]}, "run_times": {"this_calculation": ["HISS single point with band energies (16 atoms, 54 k-points, bands at 3 k-points): 1.7 min on 16 vCPUs (AMD EPYC)."]}}